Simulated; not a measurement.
{"formula": "ThPuSe2", "space_group": "R-3m", "property": "a calculation that gave no result", "of": {"calculation": "relaxation and ground state"}, "method": {"name": "r²SCAN+rVV10", "program": "dft"}, "structure": {"left_out_as_possibly_compressed": true, "relaxed_in": null, "starting_structure": "a calculated one from the Alexandria database"}, "notes_on_the_results": {"notes": ["The electrons settled in another state when the bands were calculated."]}, "run_times": {"relaxation_and_ground_state": ["The learned potential PET-OMat, first guess at the structure, which DFT may not use (4 atoms): 10 s on 4 vCPUs (AMD EPYC).", "r²SCAN+rVV10 single point, 9 runs (spin-polarised): from 19 s (4 atoms, 108 k-points, light settings) to 2.9 min (8 atoms, 54 k-points, light settings) on 4 vCPUs (Intel Xeon), summing to 12 min.", "r²SCAN+rVV10 single point, 5 runs (spin-polarised): from 10 s (8 atoms, 196 k-points, light settings) to 1.7 min (8 atoms, 1,024 k-points) on 16 vCPUs, summing to 4.8 min.", "r²SCAN+rVV10 relaxation, 5 runs (spin-polarised): from 37 s (4 atoms, 400 k-points, 6 steps) to 3.1 min (4 atoms, 405 k-points, 12 steps) on 16 vCPUs (Intel Xeon), summing to 12 min.", "r²SCAN+rVV10 relaxation (4 atoms, 2,048 k-points, spin-polarised, 9 steps): 19 min on 32 vCPUs (Intel Xeon).", "r²SCAN+rVV10 relaxation, with its SCF unconverged (4 atoms, 2,048 k-points, spin-polarised): 4.5 min on 16 vCPUs (Intel Xeon).", "r²SCAN+rVV10 single point with band energies, 5 runs (4 atoms, 2,048 k-points, bands at 213 k-points, spin-polarised): 32 s to 2.0 min each on 16 vCPUs, summing to 5.5 min.", "Together these used 18 vCPU-hours."]}}